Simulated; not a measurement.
{"formula": "Cs4GaI5", "space_group": "I4", "property": "orbital make-up of the electronic states", "method": {"name": "r²SCAN+rVV10, with Löwdin's projections of the states", "program": "our DFT code", "known_error": "In our tests on 61 crystals, our DFT code and VASP agreed within 0.05 eV on a centre and 1 point on a share nine times in ten, but another choice of orbitals often changes a share by 10 to 60% of itself, and typically moves a centre by 0.1 eV, or by 0.3 for an early metal's d and 0.7 for a metal's p."}, "notes": ["Our DFT code projects the states on free atoms' orbitals, made orthogonal by Löwdin's method, and our own script averages over energy, so counts and shares are approximate.", "A shell's centre is the mean energy of the middle 80% of its filled states, over all its element's atoms, and its marks are the means around their 10% and 90% points. Its count includes its share of the bonds, so a formally empty shell has one too.", "Energies are from the valence-band top, and states are counted down to −17 eV. A shell may have gaps between its marks, so its centre is a mean and needn't be a level. Weight in a distant band can pull a mark far out, and the centre too.", "The shares of the highest filled and the lowest empty state are means over any states that are degenerate with them. Those within 0.3 eV can differ, since a flatter band nearby can outweigh that state.", "The rest of the states lies in shells that aren't named, such as most elements' outer s, or in no orbital, as between the atoms. Most metals' empty p shells aren't projected on, so their neighbours' counts and shares take in part of that weight.", "The empty d shell of Cs isn't projected on, so the other atoms' shares take in part of that weight.", "These states are calculated without spin–orbit coupling, which would split Cs 5p and I 5p.", "The remaining notes are on the crystal's structure and ground state.", "The gap of a halide in r²SCAN+rVV10 is typically 25 to 35% too narrow, by our tests."], "values": {"filled_shells": {"Cs 5p": {"electrons_per_atom": 6.0, "centre_eV": -7.59, "lower_mark_eV": -7.7, "upper_mark_eV": -7.5}, "Ga 4s": {"electrons_per_atom": 1.9, "centre_eV": -3.11, "lower_mark_eV": -4.2, "upper_mark_eV": -0.1}, "Ga 4p": {"electrons_per_atom": 1.0, "centre_eV": null, "lower_mark_eV": null, "upper_mark_eV": -0.8}, "I 5p": {"electrons_per_atom": 5.6, "centre_eV": -1.13, "lower_mark_eV": -1.9, "upper_mark_eV": -0.7}}, "shares_within_0.3_eV_of_the_valence_band_top_percent": {"I 5p": 65, "Ga 4s": 28, "Ga 4p": 4, "the rest": 3}, "shares_within_0.3_eV_of_the_conduction_band_bottom_percent": {"Ga 4p": 68, "I 5p": 9, "Ga 4s": 1, "the rest": 22}, "shares_of_the_highest_filled_state_percent": {"I 5p": 63, "Ga 4s": 31, "Ga 4p": 3, "the rest": 2}, "shares_of_the_lowest_empty_state_percent": {"Ga 4p": 71, "I 5p": 8, "Ga 4s": 1, "the rest": 21}}, "structure": {"cell": {"a": 11.731, "c": 7.6}, "sites": [["Cs", "8c", 0.0914, 0.2988, 0], ["Ga", "2a", 0, 0, 0.5003], ["I", "2a", 0, 0, 0.1109], ["I", "8c", 0.0934, 0.2773, 0.501]], "relaxed_in": "r²SCAN+rVV10", "starting_structure": "a calculated one from the Alexandria database"}, "ground_state": {"method": "r²SCAN+rVV10", "program": "our DFT code", "energy_above_hull_meV_per_atom": 97, "magnetic_order": "none"}, "notes_on_the_results": {"notes": ["Part of Ga 4p lies far down, among the s bands, which pull its lower mark down to −11.3 eV, and can pull its centre too, which comes out at −2.53 eV, so neither is given as a value.", "The highest energy at which Cs 5p holds most of the states is −7.45 eV, and the next band begins 3.20 eV above that."]}, "run_times": {"this_property": ["Our DFT code, r²SCAN+rVV10 single point with density of states (10 atoms, 4×4×4 k-mesh, 9×9×9 k-mesh for the density of states): 1.7 min on 16 vCPUs (Intel Xeon)."]}}